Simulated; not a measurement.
{"formula": "CaSbTe2", "space_group": "P4/mmm", "property": "Mössbauer parameters", "of": {"nucleus": "121Sb"}, "method": {"name": "r²SCAN+rVV10", "program": "dft", "known_error": "In our tests its isomer shifts missed 16 measured ones by 0.5 mm/s on average, and its quadrupole couplings missed 83 measured ones of various elements, three of them Sb's, by 10% in the median."}, "notes": ["The parameters are for atoms at rest. Velocities are for the γ ray of 37.13 keV.", "The isomer shift is against InSb, from the density at the nucleus by a straight line that is fitted to the measured shifts of 16 sites. In our tests that line put InSb itself at +0.47 mm/s, and not at zero. How well it ranks similar crystals hasn't been tested.", "Spin–orbit coupling is left out, which can move the gradients at and beside Sb and Te. In our tests it moved some heavy elements' by next to nothing, and Bi's in Bi₂Se₃ by over half."], "caution": "Some of these results are doubtful; see the notes after them.", "values": {"sites": {"Sb": {"isomer_shift_mm_per_s": -4.67, "quadrupole_coupling_mm_per_s": null}}}, "structure": {"cell": {"a": 4.462, "c": 6.36}, "sites": [["Ca", "1a", 0, 0, 0], ["Sb", "1d", 0.5, 0.5, 0.5], ["Te", "1b", 0, 0, 0.5], ["Te", "1c", 0.5, 0.5, 0]], "relaxed_in": "r²SCAN+rVV10", "starting_structure": "a calculated one from the Alexandria database"}, "ground_state": {"method": "r²SCAN+rVV10", "program": "dft", "energy_above_hull_meV_per_atom": 105, "magnetic_order": "none"}, "notes_on_the_results": {"notes": ["At Sb the quadrupole coupling comes out as 1.03 mm/s in size. That isn't given as a value, since a coarser mesh of k-points changes it by 0.51 mm/s."]}, "run_times": {"this_property": ["r²SCAN+rVV10 single point with electric field gradients, 2 runs (4 atoms): 6 s (2,916 k-points) and 14 s (7,776 k-points) on 16 vCPUs."]}}